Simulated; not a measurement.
{"formula": "ZrRu2", "space_group": "Fd-3m", "property": "magnetic ordering temperature, exchange couplings and magnons", "method": {"name": "r²SCAN linear response, with a classical Monte Carlo", "program": "The DFT code and UppASD 6.0.2"}, "notes": ["The spins are turned slightly, with all the electrons free to relax, and the energy is mapped on E = −Σ J e·e over pairs of unit vectors, so a positive J favours parallel spins.", "The model leaves out anisotropy, which can hold a collinear order against a small gain.", "The Curie–Weiss temperature is much rougher than an ordering temperature, and can have the wrong sign where couplings compete.", "A coupling's neighbours are the number of such pairs that an atom of its first site has, on average."], "caution": "Some of these results are doubtful; see the notes after them.", "values": {"neel_temperature_K": null, "mean_field_temperature_K": null, "curie_weiss_temperature_K": 96, "model_keeps_the_order": false, "magnon_bandwidth_meV": null, "mean_spins_with_what_they_induce_μB": {"Ru": 0.43}, "chief_couplings": [{"pair": "Ru–Ru", "distance_Å": 2.59, "neighbours": 4, "spins": "parallel", "J_meV": 4.29}, {"pair": "Ru–Ru", "distance_Å": 4.49, "neighbours": 4, "spins": "parallel", "J_meV": -0.66}, {"pair": "Ru–Ru", "distance_Å": 4.49, "neighbours": 4, "spins": "opposed", "J_meV": 0.53}, {"pair": "Ru–Ru", "distance_Å": 5.18, "neighbours": 2, "spins": "opposed", "J_meV": 4.36}, {"pair": "Ru–Ru", "distance_Å": 5.18, "neighbours": 4, "spins": "parallel", "J_meV": 2.07}, {"pair": "Ru–Ru", "distance_Å": 5.18, "neighbours": 6, "spins": "67% opposed", "J_meV": -0.5}, {"pair": "Ru–Ru", "distance_Å": 5.79, "neighbours": 8, "spins": "opposed", "J_meV": -0.33}, {"pair": "Ru–Ru", "distance_Å": 7.33, "neighbours": 4, "spins": "opposed", "J_meV": -0.42}, {"pair": "Ru–Ru", "distance_Å": 7.33, "neighbours": 2, "spins": "opposed", "J_meV": -0.28}, {"pair": "Ru–Ru", "distance_Å": 7.77, "neighbours": 4, "spins": "parallel", "J_meV": 0.31}, {"pair": "Ru–Ru", "distance_Å": 7.77, "neighbours": 8, "spins": "opposed", "J_meV": -0.23}, {"pair": "Ru–Ru", "distance_Å": 10.36, "neighbours": 2, "spins": "parallel", "J_meV": 0.77}, {"pair": "Ru–Ru", "distance_Å": 10.36, "neighbours": 10, "spins": "parallel", "J_meV": 0.06}]}, "structure": {"origin_choice": 2, "cell": {"a": 7.326}, "sites": [["Zr", "8a", 0.125, 0.125, 0.125], ["Ru", "16d", 0.5, 0.5, 0.5]], "relaxed_in": "r²SCAN", "starting_structure": "a calculated one from the Open Quantum Materials Database"}, "ground_state": {"method": "r²SCAN", "program": "dft", "energy_above_hull_meV_per_atom": 114, "magnetic_order": "antiferromagnetic", "kind_of_order_is_decided_in_this_method": false}, "notes_on_the_results": {"notes": ["In this calculation it is a metal.", "All of one atom's couplings add up to: Ru +21.6 meV. In such a sum each counts as positive where it favours this order. The model fades them out between 12 and 24 Å, and each sum is of the faded ones, though the chief couplings are given whole. Pairs that the crystal's symmetry relates have different couplings in this order, which no Heisenberg model on a rigid lattice would give. The couplings are therefore averaged, and then add up to: Ru +37.9 meV. In the model, parallel spins lie 6.6 meV per spin above this order, with the structure held.", "In the model this order is stable against every small turn, so no spiral, canting or other order lies lower. That is for the averaged couplings. With those that were calculated, a small turn lowers this order's energy markedly, so a canted state or another order may lie lower.", "In a classical Monte Carlo (UppASD) it orders at 123 K, against 147 K in mean field. In one direction its order has next to no stiffness, since its layers or chains are hardly coupled or since couplings cancel, and a lone layer or chain of such spins never quite orders. So the Monte Carlo's figure is only an estimate: the temperature at which the order spreads across the finite sample that was simulated, or across one of its layers. Whether and where the real crystal orders would depend on its anisotropy and on quantum fluctuations, which are left out.", "Magnons, by UppASD's linear spin-wave theory without anisotropy: their band is 236 meV wide, and long waves travel at 47 km/s in the fastest direction. The long waves' speed in the slowest direction couldn't be settled. The higher magnons would be broadened by the electrons' spin flips. The model holds these small moments at a fixed size, so its magnons may be far off.", "Since the couplings that were calculated leave this order far from stable, neither its ordering temperatures nor its magnons count as values.", "The response is on a k-mesh of 500 points, with a smearing of 0.1 eV.", "A metal's distant couplings converge slowly. In our test on 142 metals of up to 16 atoms, by the force theorem, a k-mesh 1.5 times as fine, with the couplings faded out by 36 Å, changed the mean-field temperature by a median 1%. It changed those stiffnesses and magnon speeds that we would give as values by a median 3%, and one in ten by over 14%, and it reversed the order's stability against small turns in 9 of the metals.", "With all its spins parallel, the crystal lies 0.92 meV per spin above this order in r²SCAN, which is far less than in the model. The long magnons' speed rests on that energy, so the model's is doubtful.", "The remaining notes are on the crystal's structure and ground state.", "Another structure of this formula, a measured one (COD 1539261) in space group P6_3/mmc, lies 34 meV per atom below the crystal.", "The magnetic order is undecided, since the lowest states are too close to rank with confidence. DFT often gives a metal weak moments that the real one lacks, so this one's may not be real.", "In its magnetic order, a distortion strains the crystal by up to 0.2%, which is averaged out in the structure that is given."]}, "run_times": {"this_property": ["r²SCAN single point (12 atoms, 108 k-points, spin-polarised, light settings): 15 s on 4 vCPUs (Intel Xeon).", "r²SCAN single point with exchange couplings (12 atoms, 500 k-points, spin-polarised): 11 min on 16 vCPUs (Intel Xeon).", "UppASD, classical Heisenberg Monte Carlo temperature scan with the model's ground state and spin waves (6 spins and 5,346 couplings per cell, supercells of some thousands of spins): 14 min on 4 vCPUs (AMD EPYC).", "Together these used 4.0 vCPU-hours."]}}